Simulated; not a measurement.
{"fragment": "CH3C(C)CHC(C)CH2", "formula": "C7H6", "covered_by": "O*, 4 in the cell, or 3.9 a nm²", "face": "Ru(0001)", "about": "Part of a network of reactions for the thermal atomic layer deposition of Ru on itself. The slab was cut from the crystal at rev-vdW-DF2's lattice (a = 2.711, c = 4.276 Å), and is 6.4 Å thick, with its lowest 50% of atoms held. In rev-vdW-DF2's tests of this slab with Cl, CO and an adatom, a finer k-mesh than the energies' moved an energy of adsorption by up to 0.01 eV (0.5%), a wider cell (where the site was the same) by 0.01 eV (0.6%), and more held layers by 0.07 eV (3.3%), where the percentages are of those energies' mean size.", "method": "Plane-wave PAW DFT in our DFT code. rev-vdW-DF2 made the structures and vibrations, from starts that learned potentials proposed, and r²SCAN+rVV10, optB88-vdW and RPBE are single points on those structures. optB88-vdW is close kin to rev-vdW-DF2, so their agreement shows little. RPBE has no dispersion, so it binds large fragments too weakly, to the slab and to each other. A star marks what is adsorbed. Energies are electronic, with no zero-point energy unless they say so. PET-MAD ran with D3 dispersion. The slab is Ru64, with its lowest 32 atoms held, in a cell of 1.02 nm² by 25 Å, with a dipole correction. Its k-mesh is 2×2 shifted for structures and 3×3 shifted for energies, which are extrapolated from a Gaussian smearing of 0.2 eV. Each energy had a search for lower electronic states. rev-vdW-DF2's also tested for a magnet, and the other methods have spin only where it found one. In a bond or a structure the slab's atoms are marked (s) and the layer's (l), and z is from the slab's highest atom under the layer alone. Atoms count as bonded within 1.22 times the sum of their covalent radii plus 0.1 Å, and hollows of different stacking aren't told apart. Wavenumbers are with the slab held still, so by the reduced mass the stretch of a bond to one of its atoms is too low, by up to about half where that atom is much the lighter. The layer is held still too, so the stretch of a heavy atom's bond to one of its light atoms can be several times too low. The layer's copies are spectators, and whatever the equation names is added to them. Every structure has that same count, which stay whole on the slab but are arranged anew, and its energy is taken against the layer alone, as its own search arranged it, which needn't be the lowest way. What is added can squeeze the spectators into the rest of a small cell, which can cost more than on a wide face at this coverage. Only a metal atom that is added, bare or in a complex, may bond to spectators, and not if one of its ligands is their like. Any other bond to one counts as another species, and so as another step. Whether such a layer would form, or last at a process's temperature, isn't tested here.", "the_layer_alone_in_rev-vdW-DF2": {"copies_by_their_bonds": {"O to 3 Ru": 4}}, "known_errors": ["Against 9 binding energies of H, O and small molecules on Ru, Rh and Ir, derived from measurements, the mean absolute error was 0.33 eV (29% of the mean size) in rev-vdW-DF2, 0.49 (43%) in r²SCAN+rVV10, 0.33 (29%) in optB88-vdW and 0.29 (25%) in RPBE. In rev-vdW-DF2, all of them were too strong. RPBE's error is mostly that of NH₃ and two alkanes, which it binds too weakly or not at all. In rev-vdW-DF2, 7 differences between them of over 0.2 eV (0.61 on average) were 25% off, and 100% had the right sign. So rev-vdW-DF2 missed our pass mark (0.2 eV and 25%, with differences under 50% off and 85% right in sign). Trends between faces are barely tested. No measured case had a halogen, a precursor or a large ligand, or was on Mo or a compound.", "That check is of clean faces. Among spectators only two values were checked, water's binding among O on Ru and CO's barrier to burning among O on Rh (with 0.44 of a layer, against the measured 0.5), and the mean absolute error was 0.18 eV (20% of the mean size) in rev-vdW-DF2, 0.33 (37%) in r²SCAN+rVV10, 0.18 (21%) in optB88-vdW and 0.27 (30%) in RPBE. These are too few for a pass.", "A lower arrangement may exist. A fragment that is no step's reactant has seldom had such a start.", "Of 161 random states and tops on covered faces, a search twice as long from another seed found one lower by over 0.1 eV for 29 (18%), by 1.12 eV at most, and only a higher one for 25. It found one for 1 of the 2 that had none.", "In 14 random cases with no spin in the narrower cells, VASP's r²SCAN+rVV10 gave the saddles' heights over their two ends within 0.008 eV of this program's on average (1.0% of their mean size), and 0.04 eV at worst."], "search": "The learned potential PET-MAD relaxed 56 starts, and then 48 changes to the lowest. Some were set aside, as it broke up (5 starts); a spectator rose out of contact with the slab (1 start); it bonded to a spectator (1 start). Another learned potential relaxed the lowest again. DFT relaxed 5 of the proposed structures.", "reaction": "7 CH4(g) → CH3C(C)CHC(C)CH2* + 11 H2(g)", "its_energy_eV": {"covered": {"rev-vdW-DF2": 6.24, "r²SCAN+rVV10": 6.99, "optB88-vdW": 6.44, "RPBE": 8.95, "range": "2.71 eV, 38% of their mean size (0.75 eV without RPBE)", "signs": "agree"}, "clean": {"rev-vdW-DF2": 5.34, "r²SCAN+rVV10": 5.95, "optB88-vdW": 5.56, "RPBE": 7.95}}, "rise_from_the_clean_face_eV": {"rev-vdW-DF2": 0.9, "r²SCAN+rVV10": 1.04, "optB88-vdW": 0.88, "RPBE": 1.01, "range": "0.16 eV, 17% of their mean size (0.16 eV without RPBE)", "signs": "agree"}, "in_rev-vdW-DF2": {"bonded": "C to 3 Ru (×2); C to 1 Ru (×4)", "bonded_on_the_clean_face": "C to 3 Ru (×2); C to 1 Ru (×3)", "bonds_to_the_slab_Å": {"C1–Ru(s)": [1.95, 2.02, 2.12], "C2–Ru(s)": [2.15], "C3–Ru(s)": [2.34], "C6–Ru(s)": [2.47], "C8–Ru(s)": [2.27], "C9–Ru(s)": [1.96, 2.02, 2.13]}, "own_bonds_Å": {"C1–C2": 1.45, "C2–C3": 1.42, "C2–C6": 1.46, "C6–C8": 1.42, "C8–C9": 1.43, "C8–C10": 1.5}, "bader_charge_e": -0.91, "bader_charges_e": {"C1": -0.45, "C2": -0.05, "C3": -0.13, "C6": -0.08, "C8": -0.04, "C9": -0.49, "C10": 0.03}, "work_function_eV": {"the_layer_alone": 5.46, "with_it": 4.68}, "wavenumbers_cm-1": "119 140 173 209 246 257 300 312 393 468 497 520 545 608 624 692 771 854 907 929 951 999 1007 1022 1187 1268 1301 1335 1353 1411 1421 1429 1439 2915 2968 3011 3044 3047 3139", "to_the_nearest_spectators_Å": ["H5–O(l) 2.26", "H4–O(l) 2.34", "H7–O(l) 2.88"], "structure_Å": "C1 0.00 0.00 1.30; C2 0.23 1.19 2.09; C3 -0.88 2.07 2.23; H4 -0.71 3.07 2.62; H5 -1.86 1.64 2.42; C6 1.58 1.69 2.34; H7 1.64 2.64 2.88; C8 2.76 0.92 2.23; C9 2.73 -0.12 1.26; C10 3.97 1.23 3.07; H11 4.05 2.31 3.27; H12 3.89 0.71 4.03; H13 4.90 0.88 2.58; Ru(s) 1.26 -0.80 0.04; Ru(s) -0.16 1.69 0.03; Ru(s) -1.44 -0.77 0.10; Ru(s) 2.59 1.65 0.09; Ru(s) 4.04 -0.79 -0.04; O(l) -2.97 0.09 1.19; O(l) -0.22 4.83 1.16; O(l) 2.59 4.84 1.27"}, "run_times": ["a search for a fragment's layers with the learned potential PET-MAD (82 atoms): 707 s on 16 vCPUs (AMD EPYC).", "anneals by molecular dynamics, and relaxations with a learned potential, and not DFT (68 atoms): 100 s on one shared H100.", "relaxations with a learned potential, and not DFT, 2 runs (68 to 81 atoms): 1 to 2 s each on one shared H100.", "rev-vdW-DF2 relaxation of a slab in our DFT code, 9 runs (68 to 81 atoms): 27 to 403 s each on 16 vCPUs (AMD EPYC, Intel Xeon).", "rev-vdW-DF2 single point on a slab in our DFT code, with a search for lower electronic states, 4 runs (68 to 81 atoms): 25 to 578 s each on 16 vCPUs (AMD EPYC, Intel Xeon).", "a search for a fragment's poses with the learned potential PET-MAD (77 atoms): 399 s on 16 vCPUs (AMD EPYC).", "a search for a fragment's poses among spectators with the learned potential PET-MAD (81 atoms): 267 s on 16 vCPUs (AMD EPYC).", "r²SCAN+rVV10 single point on a slab in our DFT code, with a search for lower electronic states, 2 runs (68 to 81 atoms): 148 to 237 s each on 16 vCPUs (AMD EPYC, Intel Xeon).", "optB88-vdW single point on a slab in our DFT code, with a search for lower electronic states, 2 runs (68 to 81 atoms): 62 to 125 s each on 16 vCPUs (AMD EPYC, Intel Xeon).", "RPBE single point on a slab in our DFT code, with a search for lower electronic states, 2 runs (68 to 81 atoms): 50 to 63 s each on 16 vCPUs (AMD EPYC, Intel Xeon).", "rev-vdW-DF2 force constants of an adsorbate by finite differences in our DFT code, 3 runs (81 atoms): 471 to 945 s each on 16 vCPUs (AMD EPYC, Intel Xeon)."]}